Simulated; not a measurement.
{"fragment": "Cu(hfac)2", "formula": "CuC10H2O4F12", "covered_by": "CH3*, 5 in the cell, or 2.7 a nm²", "abbreviations": {"hfac": "hexafluoroacetylacetonate, C5HO2F6"}, "face": "θ-CuAl₂(001)", "about": "Part of a network of reactions for the thermal atomic layer deposition of CuAl2 on itself. The slab was cut from the crystal at rev-vdW-DF2's lattice (a = 6.044, c = 4.870 Å), and is 7.1 Å thick, with its lowest 55% of atoms held and Al outermost. In rev-vdW-DF2 it had the lowest surface energy of 29 endings of 9 low-index faces that aren't polar, each in its smallest cell, at chemical potentials midway between those of the film's equilibria with its two neighbouring solids. In rev-vdW-DF2's tests of this slab with Cl, CO and an adatom, a finer k-mesh than the energies' moved an energy of adsorption by up to 0.07 eV (5.8%), a wider cell (where the site was the same) by 0.02 eV (1.8%), and more held layers by 0.10 eV (8.0%), where the percentages are of those energies' mean size. The film is taken to be this form of the crystal, though it may grow in another, or be amorphous.", "method": "Plane-wave PAW DFT in our DFT code. rev-vdW-DF2 made the structures and vibrations, from starts that learned potentials proposed, and r²SCAN+rVV10, optB88-vdW and RPBE are single points on those structures. optB88-vdW is close kin to rev-vdW-DF2, so their agreement shows little. RPBE has no dispersion, so it binds large fragments too weakly, to the slab and to each other. A star marks what is adsorbed. Energies are electronic, with no zero-point energy unless they say so. PET-MAD ran with D3 dispersion. The slab is Al80Cu30, with its lowest 60 atoms held, in a cell of 1.83 nm² by 25 Å, with a dipole correction. Its k-mesh is 2×2 shifted for structures and 3×3 for energies, which are extrapolated from a Gaussian smearing of 0.2 eV. Each energy had a search for lower electronic states. rev-vdW-DF2's also tested for a magnet, and the other methods have spin only where it found one. In a bond or a structure the slab's atoms are marked (s) and the layer's (l), and z is from the slab's highest atom under the layer alone. Atoms count as bonded within 1.22 times the sum of their covalent radii plus 0.1 Å, and hollows of different stacking aren't told apart. Wavenumbers are with the slab held still, so by the reduced mass the stretch of a bond to one of its atoms is too low, by up to about half where that atom is much the lighter. The layer is held still too, so the stretch of a heavy atom's bond to one of its light atoms can be several times too low. The layer's copies are spectators, and whatever the equation names is added to them. Every structure has that same count, which stay whole on the slab but are arranged anew, and its energy is taken against the layer alone, as its own search arranged it, which needn't be the lowest way. What is added can squeeze the spectators into the rest of a small cell, which can cost more than on a wide face at this coverage. Only a metal atom that is added, bare or in a complex, may bond to spectators, and not if one of its ligands is their like. Any other bond to one counts as another species, and so as another step. Whether such a layer would form, or last at a process's temperature, isn't tested here.", "the_layer_alone_in_rev-vdW-DF2": {"copies_by_their_bonds": {"C to 1 Al": 5}, "it_rebuilds_the_face": "It moves atoms of the slab by up to about 0.9 Å."}, "known_errors": ["Against 9 binding energies of H, O and small molecules on Ru, Rh and Ir, derived from measurements, the mean absolute error was 0.33 eV (29% of the mean size) in rev-vdW-DF2, 0.49 (43%) in r²SCAN+rVV10, 0.33 (29%) in optB88-vdW and 0.29 (25%) in RPBE. In rev-vdW-DF2, all of them were too strong. RPBE's error is mostly that of NH₃ and two alkanes, which it binds too weakly or not at all. In rev-vdW-DF2, 7 differences between them of over 0.2 eV (0.61 on average) were 25% off, and 100% had the right sign. So rev-vdW-DF2 missed our pass mark (0.2 eV and 25%, with differences under 50% off and 85% right in sign). Trends between faces are barely tested. No measured case had a halogen, a precursor or a large ligand, or was on Mo or a compound.", "In all 26 whole reactions that were checked against tabulated enthalpies (of metal halides, carbonyls and RuO₄), all four methods put the way from the gaseous precursor to the film too far uphill, by a mean 1.6 to 1.9 eV a molecule (47% to 57% of the mean size). Their spread doesn't show this error, and how it's shared among the steps is unknown.", "That check is of clean faces. Among spectators only two values were checked, water's binding among O on Ru and CO's barrier to burning among O on Rh (with 0.44 of a layer, against the measured 0.5), and the mean absolute error was 0.18 eV (20% of the mean size) in rev-vdW-DF2, 0.33 (37%) in r²SCAN+rVV10, 0.18 (21%) in optB88-vdW and 0.27 (30%) in RPBE. These are too few for a pass.", "A lower arrangement may exist. A fragment that is no step's reactant has seldom had such a start.", "Of 161 random states and tops on covered faces, a search twice as long from another seed found one lower by over 0.1 eV for 29 (18%), by 1.12 eV at most, and only a higher one for 25. It found one for 1 of the 2 that had none.", "In 14 random cases with no spin in the narrower cells, VASP's r²SCAN+rVV10 gave the saddles' heights over their two ends within 0.008 eV of this program's on average (1.0% of their mean size), and 0.04 eV at worst."], "search": "The learned potential PET-MAD relaxed 56 starts, and then 32 changes to the lowest. The starts brought the free molecule down onto the layer or into a hole in it, or took its poses from the clean face, so a lower form may lie behind a barrier. Some were set aside, as it broke up (8 starts). Another learned potential relaxed the lowest again. DFT relaxed 4 of the proposed structures. The given state is from one that was taken from the path of a step.", "reaction": "Cu(hfac)2(g) → Cu(hfac)2*", "its_energy_eV": {"covered": {"rev-vdW-DF2": -6.08, "r²SCAN+rVV10": -6.44, "optB88-vdW": -6.61, "RPBE": -2.6, "range": "4.01 eV, 74% of their mean size (0.53 eV without RPBE)", "signs": "agree"}, "clean": {"rev-vdW-DF2": -6.16, "r²SCAN+rVV10": -6.5, "optB88-vdW": -6.59, "RPBE": -3.28}}, "rise_from_the_clean_face_eV": {"rev-vdW-DF2": 0.08, "r²SCAN+rVV10": 0.07, "optB88-vdW": -0.02, "RPBE": 0.68, "range": "0.70 eV, 329% of their mean size (0.10 eV without RPBE)", "signs": "too near zero to tell"}, "entrance": "PET-MAD pressed the molecule through the layer onto the slab and lifted it off in several ways, and DFT relaxed only the highest point of the lowest one or two, with the height of its centre held and springs that keep its bonds from stretching far, which can raise it. A point whose layer then moved by over 0.8 Å is passed over, so the easiest way in may be lower. It lay 3.2 Å from the slab, and at -0.69 eV against the free molecule in rev-vdW-DF2. So no clear barrier over the gas was seen, but the potential may hide one further in. The layer moved by up to 0.3 Å in that relaxation, so a point further in may lie higher.", "in_rev-vdW-DF2": {"bonded": "Cu to 4 Al and 1 Cu; O to 1 Al (×3); C to 1 Al (×2); O to 2 Al", "bonded_on_the_clean_face": "Cu to 4 Al and 1 Cu; O to 1 Al (×3); C to 1 Al (×2); F to 1 Al; O to 2 Al", "bonds_to_the_slab_Å": {"Cu1–Cu(s)": [2.41], "Cu1–Al(s)": [2.59, 2.59, 2.65, 2.9], "O2–Al(s)": [1.84], "C6–Al(s)": [2.1], "O7–Al(s)": [1.76], "O16–Al(s)": [1.85], "C20–Al(s)": [2.13], "O21–Al(s)": [1.87, 1.94]}, "own_bonds_Å": {"Cu1–O2": 2.04, "O2–C3": 1.36, "C3–C4": 1.34, "C4–C6": 1.49, "C6–O7": 1.43, "C6–C8": 1.53, "C8–F9": 1.36, "C8–F10": 1.38, "C8–F11": 1.35, "C3–C12": 1.51, "C12–F13": 1.35, "C12–F14": 1.38, "C12–F15": 1.35, "Cu1–O16": 2.1, "O16–C17": 1.36, "C17–C18": 1.34, "C18–C20": 1.49, "C20–O21": 1.49, "C20–C22": 1.53, "C22–F23": 1.37, "C22–F24": 1.36, "C22–F25": 1.35, "C17–C26": 1.5, "C26–F27": 1.37, "C26–F28": 1.35, "C26–F29": 1.35}, "bader_charge_e": -4.87, "bader_charges_e": {"Cu1": 0.18, "O2": -1.33, "C3": 0.55, "C4": -0.01, "C6": 0.02, "O7": -1.33, "C8": 1.68, "F9": -0.64, "F10": -0.68, "F11": -0.62, "C12": 1.72, "F13": -0.63, "F14": -0.64, "F15": -0.62, "O16": -1.33, "C17": 0.55, "C18": -0.03, "C20": -0.09, "O21": -1.41, "C22": 1.7, "F23": -0.67, "F24": -0.62, "F25": -0.63, "C26": 1.72, "F27": -0.64, "F28": -0.62, "F29": -0.63}, "work_function_eV": {"the_layer_alone": 4.33, "with_it": 4.89}, "to_the_nearest_spectators_Å": ["F25–H(l) 2.47", "F10–H(l) 2.59", "F14–H(l) 2.63"], "structure_Å": "Cu1 0.00 0.00 0.92; O2 1.61 -1.12 1.48; C3 2.57 -0.90 2.42; C4 3.40 0.15 2.48; H5 4.16 0.14 3.26; C6 3.38 1.35 1.60; O7 2.09 1.68 1.10; C8 3.87 2.52 2.45; F9 5.17 2.35 2.82; F10 3.82 3.73 1.78; F11 3.15 2.71 3.57; C12 2.66 -2.06 3.38; F13 3.59 -1.88 4.34; F14 2.98 -3.22 2.71; F15 1.47 -2.29 3.99; O16 -1.94 0.64 1.41; C17 -2.74 1.14 2.39; C18 -3.17 2.40 2.43; H19 -3.88 2.67 3.22; C20 -2.74 3.52 1.55; O21 -1.52 3.18 0.76; C22 -2.35 4.63 2.51; F23 -1.89 5.76 1.87; F24 -1.34 4.27 3.35; F25 -3.40 5.01 3.27; C26 -3.22 0.08 3.34; F27 -4.09 -0.78 2.72; F28 -2.19 -0.68 3.80; F29 -3.87 0.59 4.41; Cu(s) -0.03 0.28 -1.47; Al(s) -1.83 1.54 -0.21; Al(s) 1.48 2.03 -0.52; Al(s) -1.41 -1.59 -0.56; Al(s) 1.78 -1.40 -0.33; Al(s) 4.55 0.95 -0.10; Al(s) -4.07 3.85 -0.08; Al(s) -0.90 4.41 -0.50; H(l) -4.07 7.18 2.33; H(l) 2.50 5.87 2.41; H(l) 3.94 -5.65 2.44"}, "doubts": ["Some of these results are doubtful; see the notes after them."], "notes_on_the_results": {"doubts": ["Cu(hfac)2*, with the layer, moves an atom of the slab by about 0.93 Å, so it doesn't simply lie on the face as that was cut.", "On PET-MAD 8 of 56 starts of Cu(hfac)2* broke up, so it may split where it reaches the slab, as most of those starts put it in a ready hole in the layer. Its state is only the lowest that stayed whole.", "On PET-MAD 41 of 112 starts of Cu(hfac)2* on the clean face broke up, so it may split as it lands. Its state is only the lowest that stayed whole."]}, "run_times": ["a search for a fragment's layers with the learned potential PET-MAD (210 atoms): 7,570 s on 16 vCPUs (AMD EPYC).", "anneals by molecular dynamics, and relaxations with a learned potential, and not DFT (130 atoms): 84 s on one shared H100.", "relaxations with a learned potential, and not DFT, 2 runs (130 to 159 atoms): 1 to 2 s each on one shared H100.", "rev-vdW-DF2 relaxation of a slab in our DFT code, 9 runs (130 to 159 atoms): 142 to 1,026 s each on 16 vCPUs (AMD EPYC, Intel Xeon).", "rev-vdW-DF2 single point on a slab in our DFT code, with a search for lower electronic states, 6 runs (130 to 159 atoms): 34 to 1,310 s each on 16 vCPUs (AMD EPYC, Intel Xeon).", "a search for a fragment's poses with the learned potential PET-MAD (139 atoms): 3,090 s on 16 vCPUs (AMD EPYC).", "a search for a fragment's poses among spectators with the learned potential PET-MAD (159 atoms): 2,293 s on 16 vCPUs (Intel Xeon).", "r²SCAN+rVV10 single point on a slab in our DFT code, with a search for lower electronic states, 3 runs (130 to 159 atoms): 209 to 256 s each on 16 vCPUs (AMD EPYC, Intel Xeon).", "optB88-vdW single point on a slab in our DFT code, with a search for lower electronic states, 3 runs (130 to 159 atoms): 119 to 314 s each on 16 vCPUs (Intel Xeon).", "RPBE single point on a slab in our DFT code, with a search for lower electronic states, 3 runs (130 to 159 atoms): 92 to 174 s each on 16 vCPUs (Intel Xeon).", "rev-vdW-DF2 force constants of an adsorbate by finite differences in our DFT code, 5 runs (159 atoms): 944 to 4,076 s each on 16 vCPUs (AMD EPYC, Intel Xeon).", "rev-vdW-DF2 relaxation with a molecule's height held in our DFT code, with the learned potential PET-MAD choosing the steps, 2 runs (159 atoms): 750 to 1,002 s each on 16 vCPUs (AMD EPYC, Intel Xeon).", "rev-vdW-DF2 single point on a slab in our DFT code, with a search for lower electronic states (159 atoms): 295 s on 32 vCPUs (Intel Xeon).", "r²SCAN+rVV10 single point on a slab in our DFT code, with a search for lower electronic states (159 atoms): 340 s on 32 vCPUs (Intel Xeon).", "optB88-vdW single point on a slab in our DFT code, with a search for lower electronic states (159 atoms): 476 s on 32 vCPUs (Intel Xeon).", "RPBE single point on a slab in our DFT code, with a search for lower electronic states (159 atoms): 627 s on 32 vCPUs (Intel Xeon)."]}